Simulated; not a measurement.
{"formula": "Ta3Co", "space_group": "Pm-3n", "property": "a calculation that gave no result", "of": {"calculation": "magnetocrystalline anisotropy", "settings": {"functional": "r2SCAN", "self-consistent": false}}, "method": {"name": "magnetocrystalline anisotropy, for the crystal as relaxed in r²SCAN", "program": "dft"}, "notes": ["The remaining notes are on the crystal's structure and ground state.", "r²SCAN puts the magnetic metals Cr, Fe and Co too low in energy beside many of their compounds, so one that has been made can seem unstable, most of all where that element is among its competing phases.", "r²SCAN can give a metal moments that are too large, or that the real one lacks, and can choose the wrong order."], "caution": "The crystal's structure or ground state is in some doubt; see the notes after the results.", "structure": {"cell": {"a": 5.057}, "sites": [["Ta", "6c", 0.25, 0, 0.5], ["Co", "2a", 0, 0, 0]], "relaxed_in": "r²SCAN", "starting_structure": "a calculated one from the Alexandria database"}, "ground_state": {"method": "r²SCAN", "program": "dft", "energy_above_hull_meV_per_atom": 95, "magnetic_order": "antiferromagnetic"}, "notes_on_the_results": {"notes": ["The anisotropy is not settled, since spin–orbit coupling cants the spins or mixes the levels too strongly for second variation to hold. Second variation gives K = 0.76 MJ/m³, which isn't given as a value. Spin–orbit coupling is added to the collinear state by second variation. In r²SCAN the spin moments within atomic spheres are Co ±0.94 μB. The finest k-mesh has 6,750 points, with 145 empty bands and a smearing of 0.1 eV.", "The remaining notes are on the crystal's structure and ground state.", "Learned potentials relaxed some other structures of this formula and put them higher, and DFT didn't calculate them, so one may still be lower.", "In its magnetic order, a distortion strains the crystal by up to 0.3%, which is averaged out in the structure that is given."]}, "run_times": {"this_calculation": ["r²SCAN single point with force-theorem magnetic anisotropy, 2 runs (16 atoms, 250 k-points, spin-polarised): 84 s and 11 min (2,000-point k-mesh for the non-self-consistent bands) on 16 vCPUs.", "r²SCAN single point with force-theorem magnetic anisotropy (16 atoms, 250 k-points, 6,750-point k-mesh for the non-self-consistent bands, spin-polarised): 17 min on 32 vCPUs (Intel Xeon).", "pymatgen, Ewald sums of magnetic dipoles: 1 s on 4 vCPUs (AMD EPYC).", "Together these used 12 vCPU-hours."]}}